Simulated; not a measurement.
{"formula": "Ti3NiIr2ZnAl2", "space_group": "Amm2", "property": "relaxed structure and formation energy", "method": {"name": "r²SCAN", "program": "dft", "known_error": "On alloys and other crystals with few anions or none in our tests, it missed measured formation enthalpies by 0.05 eV per atom and volumes by 1.5% on average. Its competing phases and elements may have used any of our builds. Put on one zero, their energies agreed within 0.13 meV per atom in nine of ten, but about one magnetic run in fifty ended in another state."}, "notes": ["A learned potential took the relaxation's first steps, and DFT finished it. No distortion of lower symmetry was looked for, except any that an order of spins or orbitals brings, so the crystal may be unstable against one.", "The values with spin–orbit coupling rest on a further run, with no atom moved. All the others leave it out.", "The hull is built from a list of measured and predicted phases of these elements, in the same method. Most of those were relaxed by a learned potential and then loosely by DFT, which in a few left the potential's cell as it was.", "In our tests the cohesive energies of 22 transition metals missed by 0.4 eV per atom on average, and a compound carries its elements' errors in proportion.", "The states at the Fermi level are averaged over about 0.1 eV.", "A label such as Ti1 counts that element's sites, in the structure's order.", "Our list of phases has no other structure of this formula, so none was compared."], "structure": {"cell": {"a": 2.977, "b": 12.3, "c": 7.16}, "sites": [["Ti", "2a", 0, 0, 0], ["Ti", "4d", 0, 0.1908, 0.4052], ["Ni", "2a", 0, 0, 0.6026], ["Ir", "4e", 0.5, 0.1702, 0.0983], ["Zn", "2b", 0.5, 0, 0.3308], ["Al", "4e", 0.5, 0.1313, 0.7367]], "relaxed_in": "r²SCAN", "before_relaxation": {"source": "a calculated one from the Open Quantum Materials Database", "space_group": "Amm2", "cell": {"a": 2.985, "b": 12.365, "c": 7.19}, "sites": [["Ti", "2a", 0, 0, 0], ["Ti", "4d", 0, 0.1908, 0.4078], ["Ni", "2a", 0, 0, 0.6068], ["Ir", "4e", 0.5, 0.1702, 0.1006], ["Zn", "2b", 0.5, 0, 0.332], ["Al", "4e", 0.5, 0.1323, 0.7396]]}}, "values": {"formation_energy_eV_per_atom": -0.765, "energy_above_hull_meV_per_atom": 26, "cohesive_energy_eV_per_atom": 5.39, "band_gap_eV": 0.0, "states_at_fermi_level_per_eV_per_atom": 0.5, "unenhanced_sommerfeld_coefficient_mJ_per_K2_per_mol_of_atoms": 1.19, "density_g_per_cm3": 8.94, "volume_Å3_per_atom": 14.57, "magnetic_order": "none", "formation_energy_with_spin_orbit_eV_per_atom": -0.766, "band_gap_with_spin_orbit_eV": 0.0, "states_at_fermi_level_with_spin_orbit_per_eV_per_atom": 0.42, "dimensions_of_bonding": 3, "is_polar": true, "nearest_neighbours_Å": {"Ni–Al": 2.4, "Ni–Zn": 2.45, "Ir–Al": 2.63, "Ti–Ir": 2.66}, "neighbours": {"Ti1": "4 Ir at 2.66 Å, 2 Zn at 2.80 Å, 1 Ni at 2.85 Å, 4 Al at 2.89 Å and 2 Ti at 2.98 Å", "Ti2": "4 Ir (2 at 2.66 and 2 at 2.67 Å), 1 Ni at 2.74 Å, 2 Zn at 2.83 Å, 4 Al (2 at 2.90 and 2 at 2.91 Å) and 2 Ti at 2.98 Å", "Ni": "4 Al at 2.40 Å, 2 Zn at 2.45 Å and 3 Ti (2 at 2.74 and 1 at 2.85 Å)", "Ir": "2 Al at 2.63 and 2.64 Å, 6 Ti (4 at 2.66 and 2 at 2.67 Å), 1 Zn at 2.67 Å and 2 Ir at 2.98 Å", "Zn": "2 Ni at 2.45 Å, 2 Ir at 2.67 Å, 6 Ti (2 at 2.80 and 4 at 2.83 Å) and 2 Zn at 2.98 Å", "Al": "2 Ni at 2.40 Å, 2 Ir at 2.63 and 2.64 Å, 6 Ti (2 at 2.89, 2 at 2.90 and 2 at 2.91 Å) and 2 Al at 2.98 Å"}, "shortest_distances_of_other_pairs_Å": {"Ni–Ni": 2.98, "Zn–Al": 3.33}, "lowest_mixture_of_other_formulas": [{"formula": "Ti13Ir8Al9", "space_group": "R3m", "share_of_atoms": 0.357, "formation_energy_eV_per_atom": -0.921, "structure_is_by_analogy": true}, {"formula": "Ir2TiAl", "space_group": "I4/mmm", "share_of_atoms": 0.23, "formation_energy_eV_per_atom": -1.078, "structure_is_from": "OQMD"}, {"formula": "Ni2TiAl", "space_group": "Fm-3m", "share_of_atoms": 0.222, "formation_energy_eV_per_atom": -0.636, "structure_is_from": "the Materials Project"}, {"formula": "TiZn2", "space_group": "P6_3/mmc", "share_of_atoms": 0.167, "formation_energy_eV_per_atom": -0.29, "structure_is_from": "the Materials Project"}, {"formula": "Ti5Ir6Al", "space_group": "Immm", "share_of_atoms": 0.024, "formation_energy_eV_per_atom": -0.998, "structure_is_from": "Alexandria"}], "energy_above_that_mixture_meV_per_atom": 26}, "notes_on_the_results": {"notes": ["The formation energy is relative to ω-Ti (lower in r²SCAN than its usual form), ferromagnetic fcc Ni, fcc Ir, hcp Zn and fcc Al.", "No lower state came from starting with parallel or opposed spins."]}, "run_times": {"relaxation_and_ground_state": ["The learned potential PET-OMat, first guess at the structure, which DFT may not use (9 atoms): 7 s on 4 vCPUs (AMD EPYC).", "r²SCAN single point, 9 runs (9 atoms): from 14 s (240 k-points, light settings) to 29 s (660 k-points) on 4 vCPUs (AMD EPYC), summing to 3.1 min.", "r²SCAN single point, 5 runs (18 atoms, spin-polarised, light settings): from 15 s (128 k-points) to 32 s (192 k-points) on 16 vCPUs (AMD EPYC), summing to 1.9 min.", "r²SCAN relaxation (9 atoms, 288 k-points, 5 steps): 12 s on 16 vCPUs (AMD EPYC).", "r²SCAN single point with band energies (9 atoms, 336 k-points, bands at 258 k-points): 13 s on 16 vCPUs (AMD EPYC).", "r²SCAN single point with density of states (9 atoms, 150 k-points, 1,200-point k-mesh for the density of states): 12 s on 16 vCPUs (AMD EPYC).", "r²SCAN+SOC single point with density of states (9 atoms, 150 k-points, 1,200-point k-mesh for the density of states): 36 s on 16 vCPUs (AMD EPYC).", "Together these used 62 vCPU-minutes."]}}